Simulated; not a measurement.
{"formula": "Cd2SnGeP4", "space_group": "I-4", "property": "self-trapping of a carrier as a small polaron", "of": {"carrier": "hole"}, "method": {"name": "r²SCAN supercell at one k-point, searched from several distortions in PBEsol, with the carrier's self-interaction avoided by taking its energy from an orbital of the distorted, neutral cell and its forces from a run with a twentieth of it", "program": "VASP 6.6.1, with our DFT code for the permittivities", "known_error": "In 34 cases in oxides and halides, of which only three were free holes, it agreed with measurement on whether a carrier traps itself."}, "notes": ["Only a few of the crystal's bonds and sites were distorted, so a trap elsewhere isn't ruled out.", "The values leave out spin–orbit coupling."], "caution": "Some of these results are doubtful; see the notes after them.", "values": {"trapping_energy_eV": 0.0}, "structure": {"cell": {"a": 5.845, "c": 11.227}, "sites": [["Cd", "2a", 0, 0, 0], ["Cd", "2c", 0, 0.5, 0.25], ["Sn", "2b", 0, 0, 0.5], ["Ge", "2d", 0, 0.5, 0.75], ["P", "8g", 0.2293, 0.2649, 0.6309]], "relaxed_in": "r²SCAN", "starting_structure": "a calculated one from the Open Quantum Materials Database"}, "ground_state": {"method": "r²SCAN", "program": "our DFT code", "energy_above_hull_meV_per_atom": 4, "magnetic_order": "none"}, "notes_on_the_results": {"notes": ["The supercell has 48 atoms, and its images lie 10.8 Å apart. In that cell, at one mean-value k-point, away from Γ, VASP relaxed one starting distortion with PBEsol, in which it never bound the hole, and then that one with r²SCAN. In r²SCAN, at that k-point, the undistorted cell's highest filled orbital is 70% on P, 16% on Cd, 8% on Sn and 7% on Ge, counting only what lies within spheres about the atoms.", "No self-trapped hole was found. From the likeliest starting structure it spread too far to count as localised in both functionals, even when the forces that it exerts on the atoms were artificially increased. So the trapping energy is given as 0. A large polaron, wider than the cell, isn't ruled out.", "A starting distortion around a single atom was calculated for P, and for no other element. The valence-band top is mixed with Cd's 4d levels, which r²SCAN puts too high. That favours a free hole, so a hole that would trap itself may have been missed.", "The remaining notes are on the crystal's structure and ground state.", "At its size, the gap in r²SCAN is typically 20 to 40% too narrow, by our tests, and can be under half the real one."]}, "run_times": {"this_property": ["Our DFT code, r²SCAN single point (8 atoms, 4×4×4 k-mesh): 6 s on 4 vCPUs (Intel Xeon 6975P-C).", "Our DFT code, r²SCAN DFPT Γ-point phonons, permittivity and Born charges with their ground state (8 atoms, 128 k-points, further k-points of its own for the field's response): 97 s on 16 vCPUs (AMD EPYC).", "pydefect, finite-size charge corrections: 2 s on 4 vCPUs (Intel Xeon)."]}}